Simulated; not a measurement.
{"formula": "GaAlTe3", "space_group": "Cc", "property": "spontaneous polarisation and its reversal", "method": {"name": "r²SCAN+rVV10, with a search for a non-polar structure from which the Berry phase could be followed, at 0 K", "program": "The DFT code, with our own scripts for that search", "known_error": "The error of these figures isn't known, since our tests against measurement counted no such run."}, "notes": ["Of six far references that were found, DFT was given only the two that a learned potential, PET-OMat, chose after relaxing each itself. No value here is the potential's.", "References were sought only in the crystal's primitive cell. An antipolar order that needs a larger cell wasn't tried, and could lie far lower, even below the crystal.", "The search can miss a real ferroelectric, as in our tests it did NaNO₂, which reverses by turning its groups.", "Spin–orbit coupling, which the path leaves out, may narrow the gap along it, and if it closes the gap the polarisation doesn't hold.", "The remaining notes are on the crystal's structure and ground state.", "Without spin–orbit coupling, a narrow gap in r²SCAN+rVV10 of a compound of Sb, Te, Hg or Tl can be too wide as well as too narrow.", "With spin–orbit coupling a gap in r²SCAN+rVV10 is usually too narrow, so it needn't be nearer the real one than the gap without."], "caution": "Some of these results are doubtful; see the notes after them.", "structure": {"cell": {"a": 7.243, "b": 12.686, "c": 7.218, "beta": 108.55}, "sites": [["Ga", "4a", 0, 0.2505, 0], ["Al", "4a", 0.0284, 0.0866, 0.5042], ["Te", "4a", 0.3623, 0.4225, 0.6183], ["Te", "4a", 0.3894, 0.2375, 0.1119], ["Te", "4a", 0.3994, 0.083, 0.6456]], "relaxed_in": "r²SCAN+rVV10", "starting_structure": "a calculated one, made by putting other elements into a structure from the Materials Project or the Crystallography Open Database and relaxing it with the learned potential PET-OMat"}, "values": {"spontaneous_polarisation_μC_per_cm2": null, "switching_barrier_upper_bound_meV_per_atom": null, "polar_well_depth_upper_bound_meV_per_atom": null, "ideal_switching_field_upper_bound_MV_per_cm": null}, "ground_state": {"method": "r²SCAN+rVV10", "program": "dft", "energy_above_hull_meV_per_atom": 2, "magnetic_order": "none"}, "notes_on_the_results": {"notes": ["Those differ slightly, which adds to the error of any difference between the runs, and can by itself fail a check.", "This run failed a check, so its figures are only in these notes, as calculated, and aren't given as values. The non-polar structure that was found is so distant that, without a firm path to it, it says little of the polar well.", "No firm polarisation or barrier is given. The reference is a non-polar structure halfway to the reversed crystal, but on the way to it the gap closes, or falls under 0.15 eV, in r²SCAN+rVV10 (whose gaps are usually too narrow). Followed across the little gap that is left, its path gives a polarisation of 61.8 μC/cm² along [−0.98 0 −1] and a barrier of at most 567 meV per atom, which are too unsure to be given as values. Each atom is taken straight to a nearby place of its kind in the reversed copy, so routes on which a group turns far, and most on which layers slide, aren't tried.", "Relaxed with its symmetry held, the reference has space group P-1, and came out 29.2 meV per atom above the crystal.", "With its own axes and origin, it has a = 7.235 Å, b = 7.272 Å, c = 7.727 Å, alpha = 102.93°, beta = 98.72° and gamma = 119.82°, with Ga at 2i (0.0979, 0.261, 0.1463), Al at 2i (0.3987, 0.8755, 0.1446), Te at 2i (0.0719, 0.9142, 0.2287), Te at 2i (0.2386, 0.7127, 0.7704) and Te at 2i (0.4754, 0.6393, 0.3081).", "Another reference, in space group P-1, lies 142 meV per atom above the crystal. It gives no polarisation, since it has no gap, or one under 0.15 eV, in r²SCAN+rVV10 (whose gaps are usually too narrow).", "The search found only far references, which take a large shear, or a shift of over 1.2 Å for some atom or 0.56 Å as a root mean square. A real crystal may well not switch by so long a route.", "A path with a barrier of over 300 meV per atom doesn't show that a field could reverse the crystal."]}, "run_times": {"this_property": ["The learned potential PET-OMat, screening of polarisation-switching paths (10 atoms, 6 paths): 37 s on 4 vCPUs (AMD EPYC).", "r²SCAN+rVV10 relaxation, 5 runs (10 atoms): from 11 s (48 k-points, 4 steps) to 58 s (48 k-points, 22 steps) on 16 vCPUs, summing to 2.6 min.", "r²SCAN+rVV10 single point (10 atoms, 336 k-points): 13 s on 16 vCPUs (AMD EPYC).", "r²SCAN+rVV10 single point with band energies, 3 runs (10 atoms, 48 k-points): from 9 s (bands at 15 k-points) to 18 s (bands at 125 k-points) on 16 vCPUs (Intel Xeon), summing to 37 s.", "r²SCAN+rVV10 single point with Berry-phase polarisation, 8 runs (10 atoms, 5×5×5 k-mesh): 6 to 28 s each on 16 vCPUs, summing to 2.5 min.", "r²SCAN+rVV10 single point with Berry-phase polarisation, 2 runs (10 atoms, 5×5×5 k-mesh): 62 to 99 s each on 16 vCPUs (Intel Xeon).", "Together these used 2.3 vCPU-hours."]}}